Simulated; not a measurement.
{"formula": "K2AgCl2F2", "space_group": "Cmce", "property": "magnetic ground state among collinear orders", "method": {"name": "r²SCAN", "program": "dft", "known_error": "On insulators without a U in our tests, it told rightly whether a magnet has a net moment or is an antiferromagnet in 124 of 135, missed measured ordered moments by 0.4 μB on average, and gave an order to 9 of 22 that really have none. Its competing phases and elements may have used any of our builds. Put on one zero, their energies agreed within 0.13 meV per atom in nine of ten, but about one magnetic run in fifty ended in another state."}, "notes": ["The moments are spins alone, and a site's is that within a sphere whose radius is about 0.4 of its atom's shortest bond."], "caution": "Some of these results are doubtful; see the notes after them.", "structure": {"cell": {"a": 15.089, "b": 6.397, "c": 6.374}, "sites": [["K", "8d", 0.3772, 0, 0], ["Ag", "4a", 0, 0, 0], ["Cl", "8d", 0.1641, 0, 0], ["F", "8f", 0, 0.2126, 0.2539]], "relaxed_in": "r²SCAN", "starting_structure": "a calculated one, made by putting other elements into a structure from the Materials Project or the Crystallography Open Database and relaxing it with the learned potential PET-OMat"}, "values": {"magnetic_order": "antiferromagnetic", "kind_of_order_is_decided_in_this_method": false, "net_moment_μB_per_formula_unit": 0.0, "site_moments_μB": {"Ag": [0.49, -0.49], "Cl": [0.11, -0.11], "F": [0.12, -0.12]}, "list_of_orders": [{"order": "the ground state's order (spins opposed in none of the Ag–Ag pairs at 4.52 Å, none at 6.37 Å and all at 8.19 Å)", "energy_meV_per_magnetic_atom": -0.3}, {"order": "parallel spins", "energy_meV_per_magnetic_atom": 0}, {"order": "spins opposed in 1/4 of the Ag–Ag pairs at 4.52 Å, half at 6.37 Å and 1/4 at 8.19 Å", "energy_meV_per_magnetic_atom": 2.3}, {"order": "spins opposed in half of the Ag–Ag pairs at 4.52 Å, none at 6.37 Å and half at 8.19 Å", "energy_meV_per_magnetic_atom": 4.9}, {"order": "spins opposed in all of the Ag–Ag pairs at 4.52 Å, none at 6.37 Å and none at 8.19 Å", "energy_meV_per_magnetic_atom": 29}]}, "ground_state": {"method": "r²SCAN", "program": "dft", "energy_above_hull_meV_per_atom": 0}, "notes_on_the_results": {"notes": ["By their coarse meshes of k-points, the list's energies can be several meV off.", "The magnetic order is undecided, since the lowest states are too close to rank with confidence. One of them has a net moment of 1.0 μB per formula unit, and the values are for another. Spins are parallel out to 6.40 Å, and opposed in all of the Ag–Ag pairs at 8.19 Å and in none at 9.03 Å. The spins form alternating (100) layers, 7.5 Å apart. The pairs that F bridges at over 140° are Ag–F–Ag at 4.52 Å (171°), all parallel.", "This is the lowest state found from nine collinear starts. The list's distances and energies, per Ag, are from rougher runs with fewer k-points, on the structure relaxed from parallel spins. With the full k-points, and relaxed only where that promised a gain, this state lies 0.3 meV per Ag below parallel spins. Relaxing this order promised next to no gain, so its structure is the one to which the parallel start relaxed. The gap depends on the order: in r²SCAN and on the same k-points, another state, with a net moment of 1.0 μB per formula unit, has a gap that is 0.07 eV narrower. The list leaves out further states, from +4.9 up.", "Without a U, the gap in r²SCAN of a compound with moments on an open d shell can be several times too narrow."]}}